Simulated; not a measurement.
{"formula": "Ca3Ce2UN6", "space_group": "C2/m", "property": "band gap", "method": {"name": "HSE06, without phonons or spin–orbit coupling", "program": "The DFT code, with its own PAW data", "known_error": "We have no test on such magnets, and in our tests on four magnetic dioxides of actinides HSE06 missed the measured gap by 0.3 eV on average."}, "notes": ["HSE06 with spin–orbit coupling isn't set up here for magnets.", "Spin–orbit coupling, which is left out, splits a partly filled f shell, and may change this gap markedly.", "The remaining notes are on the crystal's structure and ground state.", "r²SCAN leaves the 4f electron of trivalent Ce at the Fermi level, which can make an insulator a metal. A partly filled 4f shell has several states in r²SCAN, and a calculation can end in one that is up to 0.1 eV per atom above the lowest.", "A partly filled 5f shell has several states in r²SCAN, and a calculation can end in one that is up to 0.1 eV per atom above the lowest, with another gap and another ranking of the magnetic orders. In our tests, r²SCAN's volumes for metals with moments on uranium ran from 4% too small to 7% too large. In our tests against measurement, r²SCAN bound U₂N₃ too strongly, by 0.12 to 0.15 eV per atom, though it had UN's formation energy right.", "DFT can miss strong correlation in the 5f bands of uranium, so the real states at the Fermi level may be quite different.", "r²SCAN can give a metal moments that are too large, or that the real one lacks, and can choose the wrong order."], "caution": "The crystal's structure or ground state is in some doubt; see the notes after the results.", "values": {"band_gap_eV": 0.7, "gap_type": null, "least_direct_gap_eV": null, "band_gap_with_spin_orbit_eV": null}, "structure": {"cell": {"a": 6.165, "b": 10.682, "c": 6.06, "beta": 109.87}, "sites": [["Ca", "2a", 0, 0, 0], ["Ca", "4g", 0, 0.3362, 0], ["Ce", "4h", 0, 0.167, 0.5], ["U", "2d", 0, 0.5, 0.5], ["N", "4i", 0.2603, 0, 0.717], ["N", "8j", 0.2301, 0.3438, 0.722]], "relaxed_in": "r²SCAN", "starting_structure": "a calculated one from the Alexandria database"}, "ground_state": {"method": "r²SCAN", "program": "dft", "energy_above_hull_meV_per_atom": 7, "band_gap_eV": 0.0, "band_gap_with_spin_orbit_eV": 0.0, "magnetic_order": "ferrimagnetic", "kind_of_order_is_decided_in_this_method": false}, "notes_on_the_results": {"notes": ["The band edges were sought over the whole zone, but the least direct gap wasn't.", "HSE06's state is the lowest that the DFT code found in a search among other orbitals, spin states and valences, in the ground state's cell and magnetic order.", "It lies 13 meV per atom below the state that HSE06 reaches without a search, which over the whole zone has no gap, or one under 0.05 eV.", "Atoms of Ce whose moments are alike in size in r²SCAN, at about 0.47 μB, have from 0.03 to 0.89 μB in it.", "Its electrons have less symmetry than the structure, which wasn't relaxed in that state.", "A distortion would probably widen the gap.", "The search can miss a lower state, and doesn't try orders of the charges or orbitals that need a larger cell.", "The gap is from a k-mesh of 100 points, and changes by under 1% on one of 294.", "The structure was relaxed as a metal's, since r²SCAN leaves it no gap.", "The remaining notes are on the crystal's structure and ground state.", "The ground state's moments on uranium are the spins alone, without the orbital moments that spin–orbit coupling brings. The real moments on uranium, and their order, may be quite different, and in many such metals they vanish."]}, "run_times": {"this_property": ["HSE06 single point (12 atoms, 100 k-points, spin-polarised): 5.1 min on 16 vCPUs (Intel Xeon).", "HSE06 search for a lower state of the electrons (12 atoms, 100 k-points, spin-polarised): 28 min on 16 vCPUs (Intel Xeon).", "HSE06 single point with a search for the band edges (12 atoms, 100 k-points, spin-polarised): 3.8 min on 16 vCPUs (Intel Xeon).", "HSE06 single point with a search for the band edges, on a denser k-mesh (12 atoms, 294 k-points, spin-polarised): 6.6 min on 16 vCPUs (Intel Xeon).", "HSE06 single point, repeated for the band edges of the state without a search (12 atoms, 100 k-points, spin-polarised): 46 s on 16 vCPUs (Intel Xeon).", "HSE06 single point for the band edges of the state without a search (12 atoms, 100 k-points, spin-polarised): 38 s on 16 vCPUs (Intel Xeon).", "Together these used 12 vCPU-hours."]}}